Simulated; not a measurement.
{"formula": "Y1.5Lu0.5O3", "space_group": "Ia-3", "property": "random alloy", "of": {"alloy": "(Y1-xLux)2O3", "x": 0.25}, "method": {"name": "r²SCAN on a special quasirandom cell of 120 atoms, at 0 K and without the entropy of mixing; the gap is HSE06's without spin–orbit coupling, self-consistent on one k-point, plus what a dense mesh adds in the end members, and with degenerate band edges averaged", "program": "The DFT code, and icet 4.0 for the arrangement", "known_error": "In our tests on crystals other than halides to which it gave 4 to 6 eV, HSE06 missed 14 measured band gaps by 0.4 eV on average, nearly always too narrow, and 28 edges of absorption by as much, either way; in 15 alloys, mostly of tetrahedral semiconductors, its bowing was 0.2 eV off on average."}, "notes": ["The distances are means over each shared site's 6 nearest atoms.", "Lu is spread evenly over 2 kinds of site, though real atoms may prefer one.", "The formation energy is relative to hcp Y (ferromagnetic in r²SCAN, unlike the real metal; the moments lower it by about 40 meV per atom), hcp Lu (ferromagnetic in r²SCAN, unlike the real metal; the moments lower it by about 25 meV per atom) and O₂ molecules.", "Coordinates of k are in the reciprocal axes of the conventional cell."], "caution": "Some of these results are doubtful; see the notes after them.", "structure": {"cell": {"a": 10.547}, "sites": [[{"Y": 0.75, "Lu": 0.25}, "8a", 0, 0, 0], [{"Y": 0.75, "Lu": 0.25}, "24d", 0.2826, 0, 0.25], ["O", "48e", 0.0981, 0.141, 0.6299]], "relaxed_in": "r²SCAN", "starting_structure": "one between the relaxed Y2O3 and Lu2O3, both begun in the structure of Y2O3, which is a measured one from the Crystallography Open Database"}, "values": {"band_gap_eV": 5.55, "band_gap_with_spin_orbit_eV": 5.39, "gap_type": "indirect", "valence_top_at": "near k = (0.53, 0, 0)", "conduction_bottom_at": "Γ", "least_direct_gap_eV": 5.62, "bowing_at_this_x_eV": 0.22, "bowing_with_spin_orbit_eV": 0.81, "end_members_gaps_in_this_structure_eV": {"Y2O3": 5.65, "Lu2O3": 5.36}, "mixing_energy_meV_per_atom": 2.3, "interaction_parameter_eV_per_shared_site": 0.031, "formation_energy_eV_per_atom": -3.866, "density_g_per_cm3": 6.09, "volume_Å3_per_atom": 14.67, "volume_above_vegards_law_percent": 0.0, "mean_nearest_neighbour_distances_Å": {"Y–O": 2.28, "Lu–O": 2.25}}, "ground_state": {"method": "r²SCAN", "program": "dft", "energy_above_hull_meV_per_atom": 2}, "notes_on_the_results": {"notes": ["The gap with spin–orbit coupling is HSE06's, less the 0.16 eV that the coupling takes from r²SCAN's gap in this cell.", "The structure is the supercell's average, in Y2O3's symmetry, and the atoms lie up to 0.06 Å from its sites. A learned potential took the relaxation's first steps, and DFT finished it.", "Another structure of this formula, one built by analogy with a form of DyY₃O₆, in space group C2, is level with the crystal, and has nearly the same volume."]}, "run_times": {"this_property": ["The learned potential PET-MAD, first guess at the structure, which DFT may not use, 2 runs (40 atoms): 11 to 13 s each on 4 vCPUs.", "r²SCAN single point, 5 runs (40 atoms): from 15 s (4×4×4 k-mesh) to 1.7 min (3×3×3 k-mesh, spin-polarised) on 4 vCPUs, summing to 4.0 min.", "r²SCAN single point (40 atoms, 5×5×5 k-mesh): 18 s on 16 vCPUs (AMD EPYC).", "r²SCAN relaxation, 3 runs: from 12 s (40 atoms, 3×3×3 k-mesh, 4 steps) to 6.3 min (120 atoms, 2×2×2 k-mesh, 4 steps) on 16 vCPUs (AMD EPYC), summing to 8.0 min.", "r²SCAN single point with band energies, 2 runs (40 atoms, 3×3×3 k-mesh): 2 s (bands at 12 k-points) and 3 s (bands at 26 k-points) on one H100 GPU.", "r²SCAN single point with band energies, 2 runs: 30 s (40 atoms, 3×3×3 k-mesh, bands at 25 k-points) and 5.8 min (120 atoms, 1 k-point, bands at 14 k-points) on 16 vCPUs (AMD EPYC).", "r²SCAN single point with band energies, 3 runs (40 atoms): from 17 s (3 k-points, bands at 3 k-points) to 47 s (3×3×3 k-mesh, bands at 2 k-points) on 4 vCPUs (Intel Xeon), summing to 92 s.", "The learned potential PET-MAD, relaxations of the shaken end members, with the choice of their supercell (120 atoms): 38 s on 4 vCPUs (Intel Xeon).", "HSE06 single point with band energies, 3 runs (40 atoms, bands at 3 k-points): from 2.7 min to 4.3 min (both of those: 3 k-points) on 16 vCPUs, summing to 9.9 min.", "HSE06 single point with band energies (40 atoms, 3×3×3 k-mesh, bands at 3 k-points): 1.9 min on 32 vCPUs (AMD EPYC).", "icet and the learned potential PET-MAD, search for a special quasirandom structure, and its relaxation to start DFT from (120 atoms): 56 s on 4 vCPUs (Intel Xeon).", "r²SCAN+SOC single point with band energies, 3 runs: from 1.8 min (40 atoms, 3 k-points, bands at 3 k-points) to 95 min (120 atoms, 1 k-point, bands at 2 k-points) on 16 vCPUs, summing to 1.7 h.", "HSE06 single point with unfolded bands (120 atoms, 1 k-point, bands at 3 k-points): 85 min on 16 vCPUs (Intel Xeon).", "Together these used 57 vCPU-hours and 5 s of an H100.", "Its runs, timed or not, include those on its pure end members."]}}